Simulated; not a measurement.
{"formula": "Ce2FeIr3Si4", "space_group": "P-4m2", "property": "Bader charges", "method": {"name": "r²SCAN, with Bader's analysis of the density", "program": "our DFT code", "known_error": "In our tests on over 100 crystals, our DFT code's and VASP's mean charges of an element differed by 0.01 e in the median, and by about 0.3 e at most, in perchlorates, where our DFT code's match a calculation with all the electrons."}, "notes": ["Sites are numbered by element in the order of the structure's list, and are given only where an element's atoms differ by 0.05 e or more.", "A Bader charge is not an oxidation state: in a salt it's usually smaller, and in an alloy it also counts how the atoms share the space.", "Our own script averages the atoms' charges, and gives any maximum of the density on a bond between two like atoms of a non-metal or metalloid to those atoms.", "Electrons between the atoms, as in an electride, count as an atom's unless the density has a maximum there.", "The values leave out spin–orbit coupling.", "The remaining notes are on the crystal's structure and ground state.", "r²SCAN leaves the 4f electron of trivalent Ce at the Fermi level, which can make an insulator a metal. A partly filled 4f shell has several states in r²SCAN, and a calculation can end in one that is up to 0.1 eV per atom above the lowest.", "r²SCAN can give a metal moments that are too large, or that the real one lacks, and can choose the wrong order."], "caution": "The crystal's structure or ground state is in some doubt; see the notes after the results.", "values": {"mean_charges_e": {"Ce": 1.57, "Fe": -0.15, "Ir": -1.68, "Si": 0.51}, "charges_of_unlike_sites_e": {"Ir1": -2.03, "Ir2": -1.51, "Ir3": -1.51, "Si1": 0.72, "Si2": 0.31}, "mean_basin_volumes_Å3": {"Ce": 18.8, "Fe": 13.1, "Ir": 21.6, "Si": 12.9}}, "structure": {"cell": {"a": 4.088, "c": 9.989}, "sites": [["Ce", "2g", 0, 0.5, 0.2432], ["Fe", "1a", 0, 0, 0], ["Ir", "1b", 0.5, 0.5, 0], ["Ir", "1c", 0.5, 0.5, 0.5], ["Ir", "1d", 0, 0, 0.5], ["Si", "2g", 0, 0.5, 0.6266], ["Si", "2g", 0, 0.5, 0.8821]], "relaxed_in": "r²SCAN", "starting_structure": "a calculated one, made by putting other elements into a structure from the Materials Project or the Crystallography Open Database and relaxing it with the learned potential PET-OMat"}, "ground_state": {"method": "r²SCAN", "program": "our DFT code", "energy_above_hull_meV_per_atom": 0, "magnetic_order": "antiferromagnetic", "kind_of_order_is_decided_in_this_method": false}, "notes_on_the_results": {"notes": ["The remaining notes are on the crystal's structure and ground state.", "The magnetic order is undecided, since the lowest states are too close to rank with confidence."]}, "run_times": {"this_property": ["Our DFT code, r²SCAN single point with Bader charges (20 atoms, 288 k-points, spin-polarised): 5.1 min on 16 vCPUs (Intel Xeon)."]}}